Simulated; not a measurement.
{"formula": "SrSb2F10", "space_group": "Cc", "property": "one free layer's structure and bands, and the energy to peel it off the crystal", "method": {"name": "r²SCAN+rVV10", "program": "dft", "known_error": "In our tests its exfoliation energies lay within the wide scatter of measurements for three crystals and 35% under the one measurement for a fourth, the gaps of 11 monolayers were on average a fifth narrower than tunnelling spectra give on a substrate (which itself narrows them), and the ionisation energies of three dichalcogenides were within 0.15 eV of the usual values on a substrate, so that with the narrow gaps their affinities came out 0.4 to 0.6 eV too large, while wide-gap BN's ionisation energy was 1.5 eV too small."}, "notes": ["A layer's two faces differ, and the crystal's layers all point one way, so the free layer's energy includes that of the field across it, which the crystal lacks.", "X lies along the layer's a, and Y along its b.", "The layer is polar, so its ionisation energies and affinities are for its lower face and then its upper one, by the heights in its structure.", "The layer's values leave out spin–orbit coupling, which can narrow a gap by several tenths of an eV, and move its edges, where they have Sb states.", "The shortest contact between the crystal's layers is F–F.", "The layer was relaxed with about 14 Å of vacuum between its images, keeping its symmetry, and wasn't tested for distortions or unstable vibrations. Its cell is converged to about 0.3% by its stress, with any steps made between relaxations in fixed cells.", "The space group and the ground state are the bulk crystal's, as are the sizes of the errors in the later notes, though their warnings about the method hold for the layer too.", "The remaining notes are on the crystal's structure and ground state.", "The gap of a halide in r²SCAN+rVV10 is typically 25 to 35% too narrow, by our tests."], "caution": "Some of these results are doubtful; see the notes after them.", "structure": {"free_layer": {"layer_group_in_its_standard_setting": "pb11", "cell": {"a": 4.788, "b": 9.733, "gamma": 90.0}, "columns": ["element", "x", "y", "height_Å"], "atoms": [["Sr", 0.039, 0.5413, 0.687], ["Sr", 0.961, 0.0413, 0.687], ["Sb", 0.4211, 0.7591, -1.615], ["Sb", 0.5789, 0.2591, -1.615], ["Sb", 0.4281, 0.3236, 3.116], ["Sb", 0.5719, 0.8236, 3.116], ["F", 0.389, 0.2001, -3.116], ["F", 0.611, 0.7001, -3.116], ["F", 0.2463, 0.9053, -2.468], ["F", 0.7537, 0.4053, -2.468], ["F", 0.1173, 0.6348, -1.794], ["F", 0.8827, 0.1348, -1.794], ["F", 0.2825, 0.3712, -0.967], ["F", 0.7175, 0.8712, -0.967], ["F", 0.4243, 0.1133, -0.515], ["F", 0.5757, 0.6133, -0.515], ["F", 0.2218, 0.8092, 0.004], ["F", 0.7782, 0.3092, 0.004], ["F", 0.2384, 0.2353, 1.646], ["F", 0.7616, 0.7353, 1.646], ["F", 0.4499, 0.9628, 1.851], ["F", 0.5501, 0.4628, 1.851], ["F", 0.2675, 0.6992, 2.49], ["F", 0.7325, 0.1992, 2.49], ["F", 0.0665, 0.4394, 2.983], ["F", 0.9335, 0.9394, 2.983]], "relaxed_in": "r²SCAN+rVV10"}, "bulk_crystal": {"cell": {"a": 17.475, "b": 4.732, "c": 10.019, "beta": 113.79}, "sites": [["Sr", "4a", 0, 0.0448, 0], ["Sb", "4a", 0.137, 0.4551, 0.3158], ["Sb", "4a", 0.3323, 0.0087, 0.6672], ["F", "4a", 0.0417, 0.4491, 0.6251], ["F", "4a", 0.0474, 0.266, 0.3544], ["F", "4a", 0.106, 0.2574, 0.936], ["F", "4a", 0.1248, 0.0549, 0.2156], ["F", "4a", 0.2379, 0.2492, 0.5978], ["F", "4a", 0.2871, 0.224, 0.2686], ["F", "4a", 0.2884, 0.2125, -0.0019], ["F", "4a", 0.3832, 0.2321, 0.8391], ["F", "4a", 0.3878, 0.2401, 0.5776], ["F", "4a", 0.429, 0.2309, 0.242]], "relaxed_in": "r²SCAN+rVV10", "starting_structure": "a guess, made by putting other elements into another crystal's structure, and relaxing or resizing it with learned potentials"}}, "values": {"exfoliation_energy_meV_per_Å2": null, "exfoliation_energy_without_relaxing_the_layer_meV_per_Å2": 59.2, "layer_band_gap_eV": null, "layer_spacing_in_the_crystal_Å": 7.99, "shortest_contact_between_layers_Å": 2.78}, "ground_state": {"method": "r²SCAN+rVV10", "program": "dft", "energy_above_hull_meV_per_atom": 9, "magnetic_order": "none"}, "notes_on_the_results": {"notes": ["As the free layer relaxes it breaks or forms bonds (F–Sr goes from 3.67 to 2.67 Å), so it's no longer the crystal's layer. So the relaxed layer's figures are unreliable, and none is given as a value. Its structure is given as its runs left it.", "The layer changes its shape when it's freed, with atoms moving by up to 1.0 Å.", "The layer's gap comes out indirect, with its valence top at X and its conduction bottom at Γ, but by under 0.1 eV, too little for the method to settle.", "The layer's gap in HSE06 isn't given, since that is set up only for a layer with a gap of its own whose two faces' vacuum levels differ by under 0.5 eV.", "In the DFT code's r²SCAN+rVV10, with no dipole correction, the layer's gap is 4.66 eV with spin–orbit coupling and 4.66 eV without. Without the dipole correction, the field of the layer's images can move both these results, so neither can be set against the 4.98 eV that it has with that correction.", "The gap with spin–orbit coupling isn't given as a value, since its run lacks a dipole correction."]}, "run_times": {"this_property": ["r²SCAN+rVV10 single point, 12 runs (26 atoms): from 12 s (15 k-points, cell with vacuum) to 21 s (60 k-points) on 16 vCPUs (AMD EPYC), summing to 3.5 min.", "r²SCAN+rVV10 single point (26 atoms, 8 k-points, cell with vacuum): 15 s on 4 vCPUs (AMD EPYC).", "r²SCAN+rVV10 relaxation in a fixed cell, 5 runs (26 atoms, 15 k-points, cell with vacuum): from 22 s (7 steps) to 48 s (15 steps) on 16 vCPUs (AMD EPYC), summing to 2.4 min.", "r²SCAN+rVV10 single point with band energies, 4 runs (26 atoms, 15 k-points, cell with vacuum): from 31 s (bands at 22 k-points) to 51 s (bands at 40 k-points) on 16 vCPUs (AMD EPYC), summing to 2.8 min.", "r²SCAN+rVV10+SOC single point with band energies (26 atoms, 8 k-points, bands at 14 k-points, cell with vacuum): 97 s on 16 vCPUs (AMD EPYC).", "Together these used 2.8 vCPU-hours."]}}